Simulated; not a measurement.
{"formula": "CdZnSe2", "space_group": "R3m", "property": "barrier to an atom's migration", "of": {"atom": "Se", "mechanism": "interstitial", "path": "the easiest that leads in all three directions"}, "method": {"name": "r²SCAN+rVV10 in a supercell, on paths from nudged elastic bands in the learned potential PET-MAD", "program": "The DFT code, with UPET 0.3.1 and ASE 3.30 for the paths", "known_error": "For insulators' own interstitials we have compared only four barriers with measurements, and plain r²SCAN was 0.2 to 0.4 eV too low for F in three fluorites, and 0.06 for Ag in AgBr."}, "notes": ["The barrier is the least energy, above the lowest form of one isolated interstitial, at which the hops that were found join into one network in three directions. The energy to make the interstitial, its binding to other defects, and zero-point motion are left out.", "The supercell has 64 atoms and repeats every 11.7 Å, with the crystal's lattice held. The supercell is neutral, but its interstitial may pass charge to the crystal's bands, and a real one may be charged.", "The potential's own figures, the hops' lengths and the size corrections come from structures that the learned potential PET-MAD relaxed and DFT didn't. The potential was trained on r²SCAN.", "Each energy has its own size correction, for the strain between the defect and its periodic copies, which the potential finds in a cell of 256 atoms.", "The limiting hop is that of DFT's path, and needn't be the one that sets the potential's own barrier.", "For such a defect a potential can be much farther from DFT than for a simple ion in a salt.", "An element's sites are numbered in the order in which the structure lists them.", "The search follows a limited number of forms and hops, and can miss a lower path.", "Fixed settings of the search for hops, unless a run says otherwise: BFGS relaxes the defect's forms to 0.015 eV/Å or for 150 steps, whichever comes first. Each hop is first relaxed halfway along, in up to 5 of the roomiest ways past the atoms in between. Only hops that may bear on a barrier, and a few more, get a band, by one of those ways. Another way gets one only if its middle lies below that band's top, so a lower way can be missed. A band starts with 5 to 9 images between its ends, and has springs of 1 eV/Å² and the improved tangent. FIRE moves it to 0.3 eV/Å or for 25 steps, and then, with its top image climbing and looser limits for the others, to 0.04 eV/Å or for 80 steps. A band that passes a resting place is split there. A top image that hasn't settled is then moved on its own, by BFGS. A hop is given up if its ends relax to other places, if over 0.12 eV/Å is left on its top image, or if an atom jumps over 2.2 Å between images. In a larger cell BFGS relaxes each form and saddle to 0.01 eV/Å or for 110 steps, with a saddle kept from moving along its unstable mode, or along its band if none is found. It counts as lost there if its fastest atom's distance to one of its 4 nearest neighbours changes by over 0.3 Å. Any band still running 120 minutes into the search is stopped, and so is any relaxation at 180 minutes.", "Fixed settings of the denser bands in PET-MAD: up to 12 hops that still have no saddle, and may decide the easiest path or the barrier that was asked for, get such bands from two starts, and keep the lower. Those have 7 to 35 images between their ends, whatever number the run has set, and springs of 5 eV/Å². FIRE moves them whole for up to 250 steps, and only then do their top images climb, by BFGS. They are given up 220 minutes into the search, and in this potential the search's other two limits on time are 180 minutes longer than usual.", "Fixed settings of DFT's correction of a hop: it takes up to 10 quasi-Newton steps, which start from the potential's force constants and move no atom over 0.2 Å. They end once the next is predicted to change the energy by under 0.02 eV, or 0.06 after the last that is allowed, and that change is added. A saddle whose first forces reach 0.15 eV/Å (rms) is also tested by a step off it, if any step is left.", "The remaining notes are on the crystal's structure and ground state.", "The gap in r²SCAN+rVV10 is typically 20 to 30% too narrow, by our tests."], "structure": {"cell": {"a": 4.135, "c": 20.51}, "sites": [["Cd", "3a", 0, 0, 0], ["Zn", "3a", 0, 0, 0.4974], ["Se", "3a", 0, 0, 0.1282], ["Se", "3a", 0, 0, 0.6161]], "relaxed_in": "r²SCAN+rVV10", "starting_structure": "a calculated one from the Materials Project"}, "values": {"barrier_in_all_three_directions_eV": 0.8, "hops_calculated_in_DFT": [{"between": "form B and form C", "atoms_move_by_Å": [1.83, 1.36, 1.29], "saddle_above_the_lowest_form_eV": 0.69}, {"between": "form A and form C", "atoms_move_by_Å": [2.24, 1.29, 1.22], "saddle_above_the_lowest_form_eV": 0.8}, {"between": "form B and form C", "atoms_move_by_Å": [2.08, 1.29, 1.09], "saddle_above_the_lowest_form_eV": 1.05}], "neighbours_of_the_atom_that_moves_farthest": {"at_the_limiting_saddle": "1 Cd at 2.49 Å, 2 more Cd at 3.04 Å and 2 Zn at 3.43 Å", "nearest_other_atom_there": "Se at 2.59 Å", "nearest_Cd_there_had_they_not_moved": "1.69 Å"}, "size_correction_in_the_barrier_eV": -0.01, "by_the_learned_potential_alone": {"barrier_in_all_three_directions_eV": 0.85, "energies_along_the_limiting_hop_without_size_correction_eV": [0.0, 0.17, 0.32, 0.56, 0.86, 0.75, 0.57], "limiting_hop_bows_by_Å": 0.5}}, "ground_state": {"method": "r²SCAN+rVV10", "program": "dft", "energy_above_hull_meV_per_atom": 27, "magnetic_order": "none"}, "notes_on_the_results": {"notes": ["As the potential relaxes it, without DFT, the interstitial can rest in several forms. Form A is a pair of Se atoms 2.41 Å apart, in place of one on a site of Se1. Form B, which is 0.23 eV higher, is a pair of Se atoms 2.34 Å apart, in place of one on a site of Se1. Form C, which is 0.57 eV higher, is a pair of Se atoms 2.42 Å apart, in place of one on a site of Se2.", "For the lowest interstitial and 1 of the other saddles, DFT's energy is that of a structure which the potential relaxed and DFT didn't, since DFT's forces on it were already small. The path also needs 1 other kind of hop, with a lower saddle, which this calculation left to the potential.", "The interstitial and the saddle were both started with a spin, and ended with none.", "On the potential's interstitial and saddle, r²SCAN+rVV10 found forces of 0.05 eV/Å (rms). Relaxing the saddle in r²SCAN+rVV10 moved atoms by up to 0.08 Å. That took 1 step for the saddle.", "Of 40 candidate hops, the potential has a finished band for 25. The search dropped 15 of the 40 beforehand, for lying over about 5 eV halfway or for sliding to another resting place. With no correction for the cell's size, it has the limiting hop's top at 0.86 eV. The lowest hops that this calculation left to the potential are one from form A to form A, of 1.77 Å, with its top at 0.19 eV; one from form A to form A, in which 3 atoms move together, by 1.75, 1.37 and 1.22 Å, at 0.19 eV; one from form A to form B, of 1.38 Å along ⟨2 −1 1⟩, at 0.32 eV.", "The easiest path, which crosses the crystal in the ab plane, takes 0.06 eV, by a calculation that rests partly on structures which only the potential relaxed.", "In the supercell the potential has 0.19 eV for the saddle that limits its own easiest path, and on the same structures, with no atom moved, a second potential, PET-OMat, has 0.11 eV.", "The remaining notes are on the crystal's structure and ground state.", "Another structure of this formula, one built by analogy in space group I-42d, lies 23 meV per atom below the crystal."]}, "run_times": {"this_property": ["The learned potential PET-MAD, relaxations and nudged elastic bands for an interstitial's hops, then single points of the smaller cell in PET-OMat (65 atoms, at least 25 paths, minima and saddles relaxed again with 257 atoms): 70 min on 16 vCPUs (AMD EPYC).", "The learned potential PET-MAD, finite-difference Hessian to precondition DFT's steps, 4 runs (65 atoms): 39 to 53 s each on 4 vCPUs (AMD EPYC), summing to 3.0 min.", "r²SCAN+rVV10 single point, 6 runs (65 atoms, 1 k-point, spin-polarised): 23 to 35 s each on 16 vCPUs, summing to 2.8 min.", "Together these used 20 vCPU-hours."]}}